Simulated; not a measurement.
{"material": "amorphous SiO₂/largely crystalline HfO₂ with an oxide layer of Ta, at 3.6×10¹⁴ cations/cm²", "family": "thinner and thicker dipole layers between amorphous silica and largely crystalline hafnia", "design": {"dopant": "Ta", "codopant": null, "share": 50, "cations": 4}, "added_cations_1e14_per_cm2": {"Ta": 3.63}, "method": "Learned potentials made this structure. NEP89 quenched the two films, and PET-MAD relaxed them, and then, with every mass set to 25 u, melted the middle of the stack at 5000 K, held it at 3200 K for 4.5 ps, cooled it to 1400 K in 9 ps and then to 100 K, and relaxed it. r²SCAN at 500 eV (PAW, Γ point, dipole correction) then relaxed it for up to 12 steps, towards 0.12 eV/Å. Atoms tagged 0 stayed where the potentials put them, and those tagged 2 moved as one body. The undoped stacks' and crystalline oxides' values were calculated beforehand in the DFT code, with the same PAW files. A threshold shift is the vacuum step of a blank, which is the same stack with a layer of HfO₂, less this stack's. The blank's layer has as many cations as this one. What HSE06 adds to the blank is taken from a blank with eight. No cell was tested for whether bonds still join the silica to the hafnia.", "check_against_measurements": "At this dose the method failed its check. With La, Al and Y, mean shifts from the blank were 0.165 V off, where predicting no shift gives 0.166, though the three came out in the measured order. From the stack with no layer, which wasn't the check's zero, they were 0.05 V off. The measured values were interpolated or scaled from other doses, and the other elements and quantities are unchecked at this one. Measured with Ta alone, in other stacks: about +0.1 V from a cap of unknown dose (Sato et al., VLSI Symposium 2008).", "limits": "There is no silicon channel, gate metal or fixed charge, and the layer was put at the interface by hand. The potentials have no explicit long-range electrostatics. PET-MAD's energies favour large dipoles more than r²SCAN's do, so it probably exaggerates differences between layers. The slab's free faces can set its gap. The melt's height is fixed by an assumed volume for each oxide, which the added thickness mostly repeats.", "note": "This is one small glass. Its step scatters from glass to glass by 0.6 to 1.2 V, depending on the layer, so only the mean of many is a prediction. A state's shares are as the DFT code divides it among the atoms, and another division would give other shares.", "zero_of_the_shifts": "The blank only adds HfO₂ to HfO₂, which should shift nothing, yet its vacuum step lies 0.21 ± 0.05 V from that of the stack with no layer, for an unknown cause. So the zero of these shifts is unsure by about that much, and those from the blank were mostly more negative than the measured ones.", "threshold_shift_of_all_cells_V": {"mean": -0.264, "standard_error": 0.068, "cells": 128, "mean_from_the_stack_with_no_layer": -0.051}, "r2SCAN": {"vacuum_step_hafnia_less_silica_eV": 0.064, "slab_gap_eV": 3.616, "highest_filled_state_shares": {"O": 0.95, "Si": 0.0, "Hf": 0.04, "Ta": 0.01}, "lowest_empty_state_shares": {"O": 0.61, "Si": 0.39, "Hf": 0.0, "Ta": 0.0}, "threshold_shift_V": -1.486, "largest_force_left_eV_per_angstrom": 0.366, "dopants": {"Ta": {"effective_coordination_number": 4.47, "oxygen_bond_angstrom": 1.901, "share_of_its_oxygens_on_Si": 0.44, "share_of_its_oxygens_on_Hf": 0.61}}, "Si_O_Si_bridges": 41, "oxygens_on_one_Si": 13, "O_O_bonds": 0}, "HSE06_on_that_structure": {"vacuum_step_hafnia_less_silica_eV": 0.037, "slab_gap_eV": 4.529}, "structure_from_the_learned_potentials": {"cell_angstrom": [10.5, 10.5, 28.0], "elements": "O Si Si Si O O O Si O O O O O O O Si O O Si Si O O Si O O Si O O Si O Si O Si O Si O O O Si O O O O O Si Si O O O Si O O O O Si O O Si O O O O O Si O Si O Si Si Si O O O O Hf O O O Hf Hf O Hf O Hf Hf O O Hf O O O O Hf O O O O Hf Hf O O O Hf O O Hf O O O O Hf O Hf Hf O O Hf Hf Hf O O O O O O O O O Hf O O Hf Hf Hf Hf O O O O Hf O O O O O O O Ta Ta O O O O Ta O O O Ta", "tags": "00010101100101010011101101110001011110000001000010010101011110101100010112121211111222221212111212222222112122211212121121221211112122121122211111111111111111", "positions_angstrom": [[7.743, 0.365, 5.472], [9.655, 6.299, 8.091], [7.18, 1.645, 6.347], [9.374, 6.209, 11.048], [1.966, 5.513, 5.674], [2.374, 3.34, 9.577], [10.245, 7.582, 7.306], [2.612, 9.735, 10.152], [1.991, 0.768, 10.753], [6.762, 8.245, 5.278], [7.498, 1.3, 7.925], [9.41, 8.271, 14.544], [8.402, 5.485, 7.44], [8.221, 9.607, 12.716], [0.429, 5.288, 8.013], [10.223, 1.712, 15.786], [3.124, 0.401, 6.699], [3.268, 7.054, 7.437], [1.577, 7.398, 11.87], [0.9, 3.422, 13.543], [5.067, 5.447, 12.147], [9.973, 4.476, 5.721], [4.69, 6.684, 11.199], [5.57, 8.011, 11.465], [5.882, 6.712, 7.265], [9.286, 3.202, 11.446], [8.601, 7.026, 12.204], [6.884, 9.937, 10.039], [1.796, 0.036, 7.569], [5.55, 1.588, 6.148], [4.544, 6.226, 8.023], [1.705, 8.718, 10.961], [3.195, 3.532, 8.115], [9.198, 6.816, 9.547], [1.988, 0.762, 12.556], [6.628, 10.448, 14.939], [8.153, 2.129, 11.753], [1.057, 1.199, 8.463], [6.973, 10.341, 8.474], [4.412, 6.795, 5.138], [4.245, 4.676, 7.641], [9.366, 8.758, 5.287], [4.045, 2.17, 8.224], [5.82, 0.021, 12.402], [7.913, 9.271, 5.867], [8.308, 4.665, 6.043], [7.144, 5.593, 5.24], [2.264, 9.379, 8.614], [1.845, 2.343, 12.749], [2.872, 6.86, 5.859], [5.365, 10.351, 8.116], [4.653, 6.396, 9.615], [7.734, 9.245, 7.516], [4.179, 9.814, 10.394], [6.051, 6.814, 5.653], [10.457, 2.562, 10.453], [7.751, 3.126, 6.017], [8.227, 8.143, 13.357], [0.601, 2.954, 15.044], [1.711, 4.812, 13.389], [1.324, 7.865, 13.359], [1.903, 3.441, 7.103], [8.869, 4.67, 10.867], [0.908, 4.65, 6.58], [9.995, 3.61, 12.83], [5.659, 9.607, 11.083], [0.64, 10.018, 6.598], [0.274, 8.526, 6.106], [4.538, 0.976, 7.266], [1.32, 2.102, 9.786], [1.712, 7.989, 5.468], [7.003, 7.669, 14.289], [6.579, 2.543, 14.409], [2.22, 5.781, 21.04], [9.784, 2.542, 18.754], [10.193, 2.286, 20.834], [9.301, 1.206, 14.5], [2.22, 9.282, 21.043], [2.118, 4.089, 17.72], [5.08, 5.761, 18.496], [0.689, 0.288, 15.921], [8.52, 6.125, 18.92], [1.423, 8.229, 15.929], [3.686, 9.28, 22.441], [6.35, 0.538, 21.339], [7.466, 2.289, 21.041], [4.938, 5.787, 20.856], [6.35, 7.536, 21.339], [5.993, 9.376, 17.377], [4.981, 0.534, 22.813], [4.131, 1.185, 15.235], [7.796, 4.038, 22.857], [9.844, 9.487, 18.728], [2.413, 5.844, 17.009], [8.799, 4.176, 18.708], [7.463, 9.287, 21.044], [3.579, 0.818, 18.993], [3.686, 2.28, 22.441], [8.943, 2.286, 22.421], [10.235, 7.536, 22.788], [7.795, 0.539, 22.856], [10.191, 5.785, 20.834], [3.685, 5.781, 22.438], [4.938, 9.286, 20.857], [9.96, 7.536, 18.97], [2.229, 0.79, 17.457], [2.538, 7.53, 22.857], [6.098, 0.591, 19.249], [2.538, 4.031, 22.856], [4.981, 7.532, 22.814], [1.106, 0.531, 21.322], [3.623, 4.256, 19.005], [3.336, 7.562, 16.491], [1.106, 4.031, 21.319], [3.323, 2.526, 17.143], [2.538, 0.53, 22.862], [4.853, 2.55, 18.73], [8.943, 5.785, 22.421], [7.732, 0.974, 13.4], [0.882, 3.903, 19.25], [10.236, 4.032, 22.79], [8.129, 6.456, 17.042], [10.233, 0.536, 22.789], [4.981, 4.034, 22.815], [6.156, 4.079, 19.279], [4.939, 2.288, 20.858], [8.714, 0.649, 19.098], [4.241, 8.808, 14.998], [4.568, 9.51, 18.766], [3.337, 0.046, 12.907], [2.221, 2.28, 21.043], [7.012, 7.86, 16.294], [1.105, 7.532, 21.319], [8.942, 9.285, 22.421], [7.346, 0.455, 17.556], [7.465, 5.786, 21.042], [5.339, 6.857, 16.709], [3.138, 9.531, 17.273], [7.796, 7.535, 22.856], [6.35, 4.036, 21.34], [10.191, 9.286, 20.834], [5.972, 1.862, 17.115], [0.907, 0.271, 18.962], [5.237, 4.281, 16.839], [6.628, 7.071, 19.199], [3.904, 7.537, 18.653], [4.046, 3.693, 14.268], [0.553, 9.111, 14.612], [4.848, 10.297, 14.232], [0.483, 6.357, 11.333], [8.55, 9.311, 17.171], [0.744, 2.371, 17.292], [0.772, 10.443, 13.155], [5.208, 2.856, 15.597], [8.949, 1.812, 16.876], [3.088, 6.726, 11.761], [3.628, 6.461, 14.686], [3.568, 5.239, 13.438]]}, "structure_after_r2SCAN": {"cell_angstrom": [10.5, 10.5, 28.0], "elements": "O Si Si Si O O O Si O O O O O O O Si O O Si Si O O Si O O Si O O Si O Si O Si O Si O O O Si O O O O O Si Si O O O Si O O O O Si O O Si O O O O O Si O Si O Si Si Si O O O O Hf O O O Hf Hf O Hf O Hf Hf O O Hf O O O O Hf O O O O Hf Hf O O O Hf O O Hf O O O O Hf O Hf Hf O O Hf Hf Hf O O O O O O O O O Hf O O Hf Hf Hf Hf O O O O Hf O O O O O O O Ta Ta O O O O Ta O O O Ta", "tags": "00010101100101010011101101110001011110000001000010010101011110101100010112121211111222221212111212222222112122211212121121221211112122121122211111111111111111", "positions_angstrom": [[7.743, 0.365, 5.472], [9.655, 6.299, 8.091], [7.18, 1.645, 6.347], [9.635, 6.092, 11.026], [1.966, 5.513, 5.674], [2.411, 3.325, 9.581], [10.245, 7.582, 7.306], [2.734, 9.644, 10.147], [2.216, 0.708, 10.734], [6.762, 8.245, 5.278], [7.498, 1.3, 7.925], [9.716, 8.228, 14.658], [8.402, 5.485, 7.44], [8.605, 9.429, 12.66], [0.429, 5.288, 8.013], [10.65, 1.505, 15.645], [3.124, 0.401, 6.699], [3.268, 7.054, 7.437], [1.791, 7.252, 11.853], [1.149, 3.42, 13.527], [5.291, 5.278, 12.065], [9.973, 4.476, 5.721], [4.866, 6.557, 11.198], [5.806, 7.854, 11.413], [5.882, 6.712, 7.265], [9.481, 3.15, 11.519], [9.001, 6.866, 12.273], [6.966, 9.892, 10.008], [1.796, 0.036, 7.569], [5.55, 1.588, 6.148], [4.544, 6.226, 8.023], [1.876, 8.588, 10.95], [3.195, 3.532, 8.115], [9.29, 6.772, 9.578], [2.4, 0.837, 12.56], [7.01, 10.122, 14.928], [8.379, 2.062, 11.862], [1.057, 1.199, 8.463], [6.973, 10.341, 8.474], [4.412, 6.795, 5.138], [4.245, 4.676, 7.641], [9.366, 8.758, 5.287], [4.045, 2.17, 8.224], [6.148, -0.197, 12.417], [7.913, 9.271, 5.867], [8.308, 4.665, 6.043], [7.144, 5.593, 5.24], [2.264, 9.379, 8.614], [2.005, 2.386, 12.592], [2.872, 6.86, 5.859], [5.365, 10.351, 8.116], [4.69, 6.359, 9.605], [7.734, 9.245, 7.516], [4.302, 9.655, 10.458], [6.051, 6.814, 5.653], [10.589, 2.433, 10.532], [7.751, 3.126, 6.017], [8.614, 8.0, 13.388], [0.922, 2.79, 14.978], [2.014, 4.779, 13.499], [1.452, 7.682, 13.332], [1.903, 3.441, 7.103], [9.079, 4.573, 10.831], [0.908, 4.65, 6.58], [10.223, 3.67, 12.86], [5.82, 9.459, 11.102], [0.64, 10.018, 6.598], [0.274, 8.526, 6.106], [4.538, 0.976, 7.266], [1.433, 2.028, 9.821], [1.712, 7.989, 5.468], [7.39, 7.486, 14.282], [6.716, 2.116, 14.311], [2.96, 5.718, 21.055], [10.59, 2.449, 18.742], [10.933, 2.223, 20.849], [9.654, 0.946, 14.472], [2.96, 9.219, 21.058], [2.807, 4.102, 17.791], [5.82, 5.779, 18.49], [1.207, 0.227, 15.896], [9.208, 6.023, 18.913], [1.878, 8.164, 15.915], [4.426, 9.217, 22.456], [7.09, 0.474, 21.354], [8.206, 2.226, 21.056], [5.678, 5.724, 20.872], [7.09, 7.472, 21.354], [6.641, 9.344, 17.445], [5.721, 0.471, 22.828], [4.436, 0.955, 15.561], [8.536, 3.974, 22.872], [10.549, 9.446, 18.739], [2.92, 5.85, 17.023], [9.59, 4.088, 18.68], [8.203, 9.224, 21.059], [4.27, 0.791, 18.875], [4.426, 2.217, 22.456], [9.683, 2.223, 22.436], [10.975, 7.473, 22.803], [8.535, 0.476, 22.871], [10.931, 5.722, 20.849], [4.425, 5.718, 22.454], [5.678, 9.223, 20.872], [10.583, 7.472, 18.937], [2.978, 0.793, 17.306], [3.278, 7.467, 22.872], [6.774, 0.571, 19.281], [3.278, 3.968, 22.872], [5.721, 7.469, 22.829], [1.846, 0.468, 21.337], [4.392, 4.28, 18.969], [3.878, 7.493, 16.49], [1.846, 3.968, 21.334], [4.097, 2.615, 17.161], [3.278, 0.467, 22.877], [5.588, 2.502, 18.796], [9.683, 5.722, 22.436], [8.034, 0.744, 13.381], [1.616, 3.863, 19.305], [10.976, 3.969, 22.804], [8.656, 6.398, 17.065], [10.974, 0.472, 22.804], [5.721, 3.971, 22.83], [6.895, 4.028, 19.251], [5.679, 2.224, 20.873], [9.418, 0.598, 19.124], [4.414, 8.786, 14.783], [5.191, 9.42, 18.788], [3.876, 0.534, 12.93], [2.961, 2.216, 21.058], [7.644, 7.861, 16.262], [1.845, 7.469, 21.334], [9.682, 9.222, 22.436], [8.0, 0.419, 17.64], [8.205, 5.723, 21.057], [5.893, 6.931, 16.679], [3.704, 9.389, 17.337], [8.536, 7.472, 22.871], [7.09, 3.973, 21.355], [10.931, 9.222, 20.849], [6.636, 1.841, 17.104], [1.596, 0.231, 18.922], [5.972, 4.323, 16.651], [7.321, 7.029, 19.24], [4.564, 7.444, 18.711], [4.352, 3.549, 14.362], [0.944, 8.999, 14.647], [5.204, 10.301, 14.292], [0.769, 6.19, 11.194], [9.189, 9.299, 17.19], [1.587, 2.379, 17.314], [1.367, 10.327, 13.203], [5.608, 2.794, 15.696], [9.637, 1.757, 16.897], [3.322, 6.645, 11.825], [4.13, 6.337, 14.684], [3.906, 5.088, 13.486]]}, "run_times": ["melt and quench of 2 cells with the learned potential PET-MAD, 64 runs (158 atoms): 1,997 to 5,531 s each on 4 vCPUs (AMD EPYC, Intel Xeon).", "r²SCAN relaxation, 128 runs (158 atoms): 118 to 1,079 s each on 16 vCPUs (AMD EPYC, Intel Xeon).", "HSE06 single point, 4 runs (158 atoms): 459 to 984 s each on 16 vCPUs (AMD EPYC, Intel Xeon)."]}